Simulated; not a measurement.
{"formula": "V2O5", "space_group": "P2_1/m", "property": "point defect", "of": {"defect": "Nb on V's site", "site": ["V", "2e", 0.1953, 0.25, 0.4002]}, "method": {"name": "r²SCAN+rVV10 supercell at one k-point, searched from several starting structures in PBEsol, relaxed in VASP, given its energies by single points in our DFT code, corrected for its size, and set against HSE06's band edges", "program": "VASP 6.6.1 for the supercells' structures, with our DFT code for their energies, our DFT code for the band edges and the permittivity, and pydefect 0.10.1 for the correction", "known_error": "This sort of defect wasn't checked systematically, but donors' levels deeper than 0.1 eV were 0.4 eV from measured ones on average, and anion vacancies' 0.6 eV; formation energies were 0.5 eV off for Schottky and Frenkel pairs, nearly all in halides, and a like calculation of neutral oxygen vacancies was 0.8 eV off. All those tests but the oxygen vacancies' had VASP's energies for the supercells, and not our DFT code's. The cells weren't relaxed again in our DFT code, which would usually change the energies only slightly."}, "notes": ["Charges from +2 to −2 were calculated, in a supercell of 84 atoms whose images lie 10.0 Å apart. There, at one mean-value k-point, away from Γ, VASP relaxed 17 defect structures with PBEsol, and then, with r²SCAN+rVV10, the best at each charge that the defect held. A relaxation stops, often at its first step in the second functional, once it is predicted to gain under 4 meV more in the first or 8 meV in the second, and that gain is counted. One that runs out of steps may have up to 50 meV left. The size correction (after Kumagai and Oba) uses a static permittivity of 6 to 48 by axis. Of two sites it is on the one that is lowest at a charge of 0, by 0.14 eV in PBEsol. Its other charges were started only there, and on another site its levels may differ.", "Where Nb has a partly filled d or f shell, its levels are less sure, since r²SCAN misplaces such a shell.", "An electron that might trap itself beside it wasn't sought. Only the nearest neighbours are listed, so longer bonds may be left out. In such a compound of V, HSE06's gap may be too wide as well as too narrow, and the levels' depths err with it. The edges' error also passes into the formation energies of charged states, and of those with a shallow or localised carrier.", "The remaining notes are on the crystal's structure and ground state.", "The measured crystal that matches it was made under high pressure, and may be only metastable at normal pressure.", "A real form can lie above another if it is made at high pressure or temperature. DFT can also misrank two forms, as r²SCAN puts rutile above anatase, and hcp Co above bcc.", "The gap in r²SCAN+rVV10 is typically 20 to 30% too narrow, by our tests."], "caution": "Some of these results are doubtful; see the notes after them.", "values": {"host_band_gap_eV": 2.89, "stable_charges": null, "transition_levels": null, "formation_energy_with_fermi_level_at_valence_band_top_eV": {"0": 0.6}, "formation_energy_with_fermi_level_in_mid_gap_eV": 0.6, "growth_for_these_energies": {"chemical_potentials_from_elements_at_0_K_eV": {"Nb": -7.86, "V": -6.13}, "in_equilibrium_with": ["solid V₃O₇ from the Materials Project", "solid NbVO₅ from the Materials Project"]}}, "structure": {"cell": {"a": 6.261, "b": 3.537, "c": 7.043, "beta": 90.46}, "sites": [["V", "2e", 0.1953, 0.25, 0.4002], ["V", "2e", 0.742, 0.25, 0.2181], ["O", "2e", 0.0369, 0.25, 0.1983], ["O", "2e", 0.261, 0.25, 0.6958], ["O", "2e", 0.4397, 0.25, 0.3242], ["O", "2e", 0.6765, 0.25, 0.0038], ["O", "2e", 0.8542, 0.25, 0.5325]], "relaxed_in": "r²SCAN+rVV10", "starting_structure": "a measured one from the Crystallography Open Database"}, "ground_state": {"method": "r²SCAN+rVV10", "program": "our DFT code", "energy_above_hull_meV_per_atom": 16, "magnetic_order": "none"}, "notes_on_the_results": {"notes": ["Aligned by the mean electrostatic potential, HSE06's valence-band top lies 0.61 eV below r²SCAN+rVV10's, and its conduction-band bottom 0.52 eV above r²SCAN+rVV10's, whose gap is 1.76 eV with the supercell's settings. Unless it is said below, a deep level stays put while those edges move, so its depth changes by that edge's shift.", "The formation energies and levels are from single points in our DFT code with r²SCAN+rVV10, at the same k-point, on the structures that VASP relaxed: the perfect cell's and the defect's at charges of +2 and 0, and also as the trapped hole distorts it. The elements' energies are our DFT code's too, as the chemical potentials are. The structures, the spins, the orbitals that decide which states count and the relaxation that follows a capture are VASP's. So are r²SCAN's own gap and band edges above, and the energy by which the perfect crystal traps a carrier, which therefore compares only roughly with the energies here.", "At a charge of 0, it has 4 O at 1.79 to 1.96 Å, where V had 4 O at 1.62 to 1.86 Å. At a charge of +1 the defect has the localised hole. 49% of its orbital is on one O, with 22% in all on two more O nearby. The first O's 3 bonds to V, of 1.85 to 2.12 Å, lengthen by 0.08 Å. Farther out, two O at 2.50 to 2.65 Å move most, by 0.17 Å inwards.", "At a charge of +2 it or the atoms near it can rearrange, but the best such structure that was found misses being stable by 0.31 eV where it comes nearest: it has 6 O at 1.89 to 2.13 Å, where V had 5 O at 1.62 to 2.12 Å, and lies 0.3 Å off the site, and 2 O atoms have moved 0.8 Å off their sites.", "By these energies the crystal can't form from O₂ at 1000 K and 1 bar (−1.10 eV for O), so the growth that needs the least of that gas is taken, whether or not it is the best.", "The following capture's numbers are only for information, and aren't settled, since the energy of one of its two charges isn't. At a charge of +1 the defect can capture an electron from the conduction-band bottom, which frees 2.43 eV. The atoms then move, by 1.9 amu^½ Å in mass-weighted distance, and give 0.72 eV to phonons, so the emission peaks at 1.71 eV. Of that relaxation, 0.19 eV is the correction for the cell's size, mostly for the ions' polarisation beyond it. The motion and its forces are only those within the cell. By the forces that set off that motion, the phonons' mean energy is 66 meV, and so the Huang–Rhys factor is 11. That makes the band 0.51 eV wide at half its height in the cold, and 0.56 eV at 300 K. The two states' parabolas cross 1.0 eV up, which is the classical barrier to capture without light. Any error in HSE06's gap passes into these energies.", "A hole traps itself beside it by 0.45 eV, and in the perfect crystal by 0.32 eV, both by VASP, so the defect hardly binds it, and the energy and levels at a charge of +1 aren't counted.", "These numbers aren't settled, and are only for information. With the Fermi level at the valence-band top, the formation energy came out at 0.45 eV at a charge of +2 and 0.14 eV at +1. A localised carrier's energy is from an orbital of the distorted cell without it, and moves with its band edge from r²SCAN to HSE06. Counted from the valence-band top, the runs put the level (+1/0) at 0.46 eV.", "With two or more holes, this defect may have a lower structure than the search found, since the atoms around it can then bond or move in more ways than were tried. So the values that this is likeliest to change aren't given, and the others are for the structures that were found.", "The remaining notes are on the crystal's structure and ground state.", "The crystal lies 16 meV per atom above another structure of this formula, one from our own calculations in space group P4/n."]}, "run_times": {"this_property": ["Our DFT code, r²SCAN single point, 2 runs (14 atoms): 8 s (60 k-points) and 17 s (252 k-points) on 4 vCPUs.", "Our DFT code, r²SCAN single point with band energies (14 atoms, 60 k-points, bands at 137 k-points): 7 s on 16 vCPUs (AMD EPYC).", "Our DFT code, r²SCAN single point with band energies, 4 runs (14 atoms): from 6 s (60 k-points, bands at 10 k-points) to 11 s (108 k-points, bands at 4 k-points) on 4 vCPUs, summing to 37 s.", "Our DFT code, HSE06 single point with band energies (14 atoms, 72 k-points, bands at 6 k-points): 93 s on 16 vCPUs (AMD EPYC).", "Our DFT code, r²SCAN DFPT Γ-point phonons, permittivity and Born charges with their ground state (14 atoms, 96 k-points, further k-points of its own for the field's response): 23 s on 16 vCPUs (AMD EPYC).", "pydefect, finite-size charge corrections, 24 runs: 2 to 8 s each on 4 vCPUs (AMD EPYC), summing to 75 s.", "Our DFT code, r²SCAN+rVV10 single point, 4 runs (84 atoms, 1 k-point): from 27 s to 48 s on 4 vCPUs (Intel Xeon), summing to 2.4 min.", "Our DFT code, r²SCAN+rVV10 single point with band energies, 2 runs (14 atoms, 108 k-points): 12 s (bands at 16 k-points) and 14 s (bands at 4 k-points) on 4 vCPUs (Intel Xeon).", "Its runs, timed or not, include those on the perfect crystal, and any on an element, but not those behind its hull of competing phases."]}}